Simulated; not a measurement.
{"formula": "Bi2ZnS4", "space_group": "C2/m", "property": "refractive index and optical absorption", "method": {"name": "r²SCAN with spin–orbit coupling, by independent particles, with the shift that would give HSE06's gap without the coupling, and without excitons, local fields or phonons", "program": "dft", "known_error": "In our tests it missed 15 measured gaps of compounds of Tl, Pb or Bi by 0.4 eV on average, mostly too low, and eight refractive indices were 4% too high."}, "notes": ["Each transition is smeared by 0.1 eV, which limits how well an onset is placed.", "The remaining notes are on the crystal's structure and ground state.", "Without spin–orbit coupling, the gap in r²SCAN of a compound of Pb, Bi or Po can be far wider than the real one, as it is in PbTe and Bi₂Te₃.", "With spin–orbit coupling a gap in r²SCAN is usually too narrow, so it needn't be nearer the real one than the gap without."], "caution": "Some of these results are doubtful; see the notes after them.", "structure": {"cell": {"a": 12.78, "b": 3.99, "c": 14.508, "beta": 115.72}, "sites": [["Bi", "4i", 0.2229, 0, 0.3714], ["Bi", "4i", 0.3514, 0, 0.136], ["Zn", "2a", 0, 0, 0], ["Zn", "2c", 0, 0, 0.5], ["S", "4i", 0.0097, 0, 0.1622], ["S", "4i", 0.153, 0, 0.6661], ["S", "4i", 0.335, 0, 0.9515], ["S", "4i", 0.3935, 0, 0.5573]], "relaxed_in": "r²SCAN", "starting_structure": "a calculated one from the Open Quantum Materials Database"}, "values": {"refractive_index_at_long_wavelengths": 3.31, "electronic_permittivity": 11.0, "refractive_index_at_589_nm": 4.18, "refractive_index_at_589_nm_by_polarisation": {"at 15° from c": 3.81, "at 10° from a": 4.13, "along b": 4.57}, "birefringence_at_long_wavelengths": 0.37, "birefringence_at_589_nm": 0.757, "abbe_number": null, "onset_of_direct_absorption_at_1_per_μm_eV": 1.78, "onset_above_band_gap_eV": 0.16, "onset_of_direct_absorption_at_10_per_μm_eV": 2.24, "direct_absorption_at_589_nm_per_μm": 6.4, "efficiency_of_an_ideal_solar_cell_0.5_μm_thick_by_direct_absorption_percent": 24.6}, "ground_state": {"method": "r²SCAN", "program": "dft", "energy_above_hull_meV_per_atom": 68, "magnetic_order": "none"}, "notes_on_the_results": {"notes": ["Every transition is moved up by 0.36 eV, which without the coupling would make the least direct gap 2.15 eV, as in HSE06. The coupling narrows r²SCAN's least direct gap by 0.43 eV, to 1.35 eV, which the shift makes 1.72 eV. It narrows r²SCAN's band gap by 0.43 eV, and the same change turns the 2.04 eV in HSE06 into 1.61 eV.", "Some polarisation reaches 1 per μm at 1.73 eV, and at 1.81 eV all of them do, a spread of 0.08 eV. The first polarisation lies at 29° from c and the last at 47° from a, 82° apart.", "Up to 9 eV, the mean ε₂, smoothed by 0.1 eV, has peaks of 16 at 3.1 eV and 14 at 4.7 eV.", "Light of 589 nm lies above the direct gap, so the index there is the real part of a complex one, which we haven't tested and which can change fast with the wavelength. The mean index rises by 0.5215 from 656 to 486 nm, for an Abbe number of 6.1, which doesn't count, since the crystal absorbs at or near those wavelengths.", "Sunlight (AM1.5G) offers 25.0 mA/cm² above the band gap of 1.61 eV, of which a film 500 nm thick on a mirror, with no reflection at its front, absorbs 20.4 by direct transitions. With only the radiative loss of a perfect absorber with that gap, a film's efficiency would be 24.6%.", "Without the coupling, by the same functional and shift, absorption would reach 1 per μm at 2.28 eV, which is 0.24 eV above its band gap of 2.04 eV; the spread between polarisations would be 0.29 eV; the index at 589 nm would be 3.67; a film's efficiency would be 15.5%."]}, "run_times": {"this_property": ["r²SCAN single point (14 atoms, 36 k-points): 9 s on 4 vCPUs (AMD EPYC).", "r²SCAN single point (14 atoms, 144 k-points): 6 s on 16 vCPUs (AMD EPYC).", "HSE06 single point with band energies (14 atoms, 36 k-points, bands at 11 k-points): 28 s on 16 vCPUs (AMD EPYC).", "r²SCAN+SOC single point with band energies (14 atoms, 36 k-points, with a search for the band edges over many further k-points): 15 s on 16 vCPUs (AMD EPYC).", "r²SCAN+SOC single point with independent-particle optics (14 atoms, 36 k-points, 972-point k-mesh for the optics, 256 bands): 7.5 min on 16 vCPUs (AMD EPYC).", "r²SCAN single point with independent-particle optics (14 atoms, 36 k-points, 972-point k-mesh for the optics, 128 bands): 60 s on 16 vCPUs (AMD EPYC).", "r²SCAN single point with independent-particle optics (14 atoms, 64 k-points, 128 bands, k·p interpolation between the k-points): 74 s on 4 vCPUs (AMD EPYC).", "Together these used 2.6 vCPU-hours."]}}